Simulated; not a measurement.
{"formula": "Cs2KNp3S8", "space_group": "R3m", "property": "Mössbauer parameters", "of": {"nucleus": "237Np"}, "method": {"name": "r²SCAN+rVV10", "program": "dft", "known_error": "In our tests its isomer shifts missed 6 measured ones by 6 mm/s on average, of a range of 92."}, "notes": ["The parameters are for atoms at rest. They are calculated with harder PAW data than usual. Velocities are for the γ ray of 59.54 keV. The coupling is eQVzz, for the ground level's tabulated quadrupole moment Q of +3886 mb (Stone, IAEA, INDC(NDS)-0833, 2021).", "The isomer shift is against NpAl₂, from the density at the nucleus by a straight line that is fitted to the measured shifts of 6 sites. So few sites, of which only one is in a metal, make the known error itself unsure. The one of Np(VI) was missed by 16 mm/s when it was left out of the fit. We haven't compared this nucleus's calculated couplings with measured ones.", "Spin–orbit coupling is left out, which can move the gradients at and beside Np. In our tests it moved some heavy elements' by next to nothing, and Bi's in Bi₂Se₃ by over half.", "The gradients are those of the magnetic state, whose order, uneven filling of the orbitals or slight distortion can give a site a gradient or an asymmetry that the structure's symmetry forbids.", "A range runs over a site's atoms, which the magnetic state makes differ.", "The remaining notes are on the crystal's structure and ground state.", "A partly filled 5f shell has several states in r²SCAN, and a calculation can end in one that is up to 0.1 eV per atom above the lowest, with another gap and another ranking of the magnetic orders.", "The ground state's moments on neptunium are the spins alone, without the orbital moments that spin–orbit coupling brings. The real moments on neptunium, and their order, may be quite different, or they may vanish.", "r²SCAN puts the filled 5f levels of neptunium too high and the empty ones too low, so the real gap may be much wider than r²SCAN's.", "r²SCAN+rVV10 can choose the wrong magnetic order, or give one to a crystal that really has none."], "caution": "The crystal's structure or ground state is in some doubt; see the notes after the results.", "structure": {"cell": {"a": 8.152, "c": 24.34}, "sites": [["Cs", "3a", 0, 0, 0], ["Cs", "3a", 0, 0, 0.3606], ["K", "3a", 0, 0, 0.6266], ["Np", "9b", 0.1662, 0.8338, 0.8328], ["S", "3a", 0, 0, 0.2237], ["S", "3a", 0, 0, 0.7712], ["S", "9b", 0.1509, 0.8491, 0.1106], ["S", "9b", 0.1815, 0.8185, 0.5568]], "relaxed_in": "r²SCAN+rVV10", "starting_structure": "a calculated one from the Alexandria database"}, "values": {"sites": {"Np": {"isomer_shift_mm_per_s": {"from": -16, "to": -3}, "quadrupole_coupling_mm_per_s": null}}}, "ground_state": {"method": "r²SCAN+rVV10", "program": "dft", "energy_above_hull_meV_per_atom": 101, "magnetic_order": "ferromagnetic", "kind_of_order_is_decided_in_this_method": false}, "notes_on_the_results": {"notes": ["At Np the calculation gives a quadrupole coupling eQVzz of +44.69 to +47.47 mm/s, from Vzz = +22.8 to +24.3 and η = 0.47 to 0.50, with Vzz in 10²¹ V/m².", "No quadrupole coupling is given as a value, since the f shell may be partly filled, and this calculation can't be relied on for which of its orbitals are filled.", "No hyperfine field is given, since at Np it usually comes mostly from the 5f electrons' orbital moment, which needs spin–orbit coupling.", "The remaining notes are on the crystal's structure and ground state.", "The magnetic order is undecided, since an order that lay near or below parallel spins in rougher runs has no final run on this structure.", "A distortion to a lower symmetry strains the crystal by up to 1.2% and shifts atoms by up to 0.09 Å, which is averaged out in the structure that is given."]}, "run_times": {"this_property": ["r²SCAN+rVV10 single point with electric field gradients, with its SCF unconverged (28 atoms, 48 k-points, spin-polarised, 800 eV cutoff): 40 min on 32 vCPUs (Intel Xeon).", "r²SCAN+rVV10 single point with electric field gradients (28 atoms, 48 k-points, spin-polarised, 800 eV cutoff): 76 min on 32 vCPUs (Intel Xeon).", "Together these used 62 vCPU-hours."]}}